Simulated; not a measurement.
{"formula": "Nb2Fe3Ni", "space_group": "P6_3/mmc", "property": "magnetocrystalline anisotropy and orbital moments", "method": {"name": "r²SCAN with spin–orbit coupling, in the projected form, by second variation, summed by tetrahedra, without the spins' canting", "program": "dft", "known_error": "On 20 ferromagnetic metals in our tests, given their measured structures and orders, it had the measured easy direction for 16 and the anisotropy constant within a factor of two for 10, but another order can reverse its sign. r²SCAN has no unique form for spins that can tilt. On 60 random magnets with small cells, in the DFT code but with smearing, older PAW data and coarser k-meshes, the spin–orbit part in its multicollinear form, which we trust less, differed from the projected form's by a median of 21%, and had the other sign for 6."}, "notes": ["The anisotropy is for 0 K, and includes the dipolar energy. We haven't tested the orbital moments against measurements.", "The remaining notes are on the crystal's structure and ground state.", "r²SCAN puts the magnetic metals Cr, Fe and Co too low in energy beside many of their compounds, so one that has been made can seem unstable, most of all where that element is among its competing phases.", "r²SCAN can give a metal moments that are too large, or that the real one lacks, and can choose the wrong order."], "values": {"anisotropy_constant_MJ_per_m3": 1.44, "anisotropy_energy_meV_per_magnetic_atom": 0.24, "easy_axis": "c", "direction_is_clear_of_the_k_point_error": true, "orbital_moments_μB": {"spins along c": {"Nb": -0.012, "Fe": 0.054}, "spins along a": {"Nb": -0.008, "Fe": 0.048}}}, "structure": {"cell": {"a": 4.799, "c": 7.989}, "sites": [["Nb", "4f", "1/3", "2/3", 0.0588], ["Fe", "6h", 0.8311, 0.6622, 0.25], ["Ni", "2a", 0, 0, 0]], "relaxed_in": "r²SCAN", "starting_structure": "a calculated one from the Alexandria database"}, "ground_state": {"method": "r²SCAN", "program": "dft", "energy_above_hull_meV_per_atom": 15, "magnetic_order": "antiferromagnetic"}, "notes_on_the_results": {"notes": ["In the calculated order, spins are parallel out to 4.16 Å, and opposed in all of the Fe–Fe pairs at 4.23 Å and in none at 4.80 Å. The real crystal's pattern can be another.", "Spin–orbit coupling is added to the collinear state by second variation. In r²SCAN the spin moments within atomic spheres are Nb ±0.22, Fe ±2.40 μB.", "The easy axis is c. Spins at right angles to it, along a, cost 0.238 meV per magnetic atom more, so K = 1.44 MJ/m³, to within about 0.15 from the k-points and how they are summed.", "In meV per magnetic atom, the energy along a less that along c is made of +0.343 from spin–orbit coupling in second variation with smearing, +0.000 from removing the smearing and −0.105 from the dipolar fields between the atoms (without a sample's shape). Half the change in each element's spin–orbit energy is Nb +0.087, Fe +0.254, Ni −0.004. That splits what two elements cause together equally between them, and would add up to the first part if second order were exact.", "Orbital moments are means over a site's atoms, projected on orthogonalised (Löwdin) atomic orbitals, in second variation, and positive where parallel to the atom's spin.", "The dipolar part is summed over the spin density of the run without spin–orbit coupling. It leaves out each atom's field on itself, taking an atom to be all the points that lie nearest to it. With touching spheres as the atoms, it would be −0.104 meV per magnetic atom, in place of −0.105.", "In its projected form, r²SCAN sees the spin density only along the direction that is being tested, so a tilt of the spins away from that direction has no exchange field. Symmetry lets the spins cant when they lie along some of these directions. The projected form leaves out the energy of that canting, which can exceed the whole anisotropy, and reverse its sign.", "The finest k-mesh has 2,560 points. The directions' energies are summed on it by tetrahedra, which have no smearing but converge more slowly with the k-mesh. The density, the spin and orbital moments and the elements' shares have a Gaussian smearing of 0.1 eV. The PAW data and the cutoff, of 561 eV, are the defaults of the DFT code."]}, "run_times": {"this_property": ["r²SCAN single point (12 atoms, 320 k-points, spin-polarised): 48 s on 4 vCPUs (Intel Xeon).", "NumPy and SciPy, dipolar sum over the spin density: 10 s on 4 vCPUs (Intel Xeon).", "r²SCAN single point with force-theorem magnetic anisotropy, continued from the converged state (12 atoms, 320 k-points, 2,560-point k-mesh for the non-self-consistent bands, spin-polarised): 8.1 min on 4 vCPUs (Intel Xeon).", "Together these used 36 vCPU-minutes."]}}